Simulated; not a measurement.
{"formula": "LiBNH5", "space_group": "Pbca", "property": "one free layer's structure and bands, and the energy to peel it off the crystal", "method": {"name": "r²SCAN+rVV10, with HSE06 for the gap that is marked so", "program": "dft", "known_error": "In our tests its exfoliation energies lay within the wide scatter of measurements for three crystals and 35% under the one measurement for a fourth, the gaps of 11 monolayers were on average a fifth narrower than tunnelling spectra give on a substrate (which itself narrows them), and the ionisation energies of three dichalcogenides were within 0.15 eV of the usual values on a substrate, so that with the narrow gaps their affinities came out 0.4 to 0.6 eV too large, while wide-gap BN's ionisation energy was 1.5 eV too small. Those tests were all without HSE06."}, "notes": ["The layers touch through hydrogen atoms and may be held by hydrogen bonds, which hold none of the crystals in our tests.", "X lies along the layer's a, and Y along its b.", "The layer's values leave out spin–orbit coupling.", "The shortest contact between the crystal's layers is H–H.", "The layer was relaxed with about 14 Å of vacuum between its images, keeping its symmetry, and wasn't tested for distortions or unstable vibrations. Its cell is converged to about 0.3% by its stress, with any steps made between relaxations in fixed cells.", "The space group and the ground state are the bulk crystal's, as are the sizes of the errors in the later notes, though their warnings about the method hold for the layer too.", "The remaining notes are on the crystal's structure and ground state.", "The gap in r²SCAN+rVV10 is typically 20 to 30% too narrow, by our tests."], "caution": "Some of these results are doubtful; see the notes after them.", "structure": {"free_layer": {"layer_group_in_its_standard_setting": "pb2_1a", "cell": {"a": 5.098, "b": 6.855, "gamma": 90.0}, "columns": ["element", "x", "y", "height_Å"], "atoms": [["Li", 0.5838, 0.028, -1.024], ["Li", 0.9162, 0.528, -1.024], ["Li", 0.0838, 0.028, 1.024], ["Li", 0.4162, 0.528, 1.024], ["B", 0.0519, 0.8737, -1.339], ["B", 0.4481, 0.3737, -1.339], ["B", 0.5519, 0.8737, 1.339], ["B", 0.9481, 0.3737, 1.339], ["N", 0.1933, 0.4008, -2.147], ["N", 0.3067, 0.9008, -2.147], ["N", 0.6933, 0.4008, 2.147], ["N", 0.8067, 0.9008, 2.147], ["H", 0.2243, 0.4669, -3.04], ["H", 0.2757, 0.9669, -3.04], ["H", 0.1135, 0.2692, -2.37], ["H", 0.3865, 0.7692, -2.37], ["H", 0.6307, 0.2915, -1.931], ["H", 0.8693, 0.7915, -1.931], ["H", 0.5308, 0.5346, -0.975], ["H", 0.9692, 0.0346, -0.975], ["H", 0.1003, 0.7803, -0.322], ["H", 0.3997, 0.2803, -0.322], ["H", 0.6003, 0.7803, 0.322], ["H", 0.8997, 0.2803, 0.322], ["H", 0.0308, 0.5346, 0.975], ["H", 0.4692, 0.0346, 0.975], ["H", 0.1307, 0.2915, 1.931], ["H", 0.3693, 0.7915, 1.931], ["H", 0.6135, 0.2692, 2.37], ["H", 0.8865, 0.7692, 2.37], ["H", 0.7243, 0.4669, 3.04], ["H", 0.7757, 0.9669, 3.04]], "relaxed_in": "r²SCAN+rVV10"}, "bulk_crystal": {"cell": {"a": 5.075, "b": 6.856, "c": 13.385}, "sites": [["Li", "8c", 0.0732, 0.0516, 0.1745], ["B", "8c", 0.0441, 0.5986, 0.8503], ["N", "8c", 0.2056, 0.0667, 0.913], ["H", "8c", 0.0412, 0.561, 0.1778], ["H", "8c", 0.0977, 0.6927, 0.7749], ["H", "8c", 0.1295, 0.1962, 0.936], ["H", "8c", 0.141, 0.1832, 0.6072], ["H", "8c", 0.2576, 0.0079, 0.4771]], "relaxed_in": "r²SCAN+rVV10", "starting_structure": "a calculated one from the Materials Project"}}, "values": {"exfoliation_energy_meV_per_Å2": 19.2, "exfoliation_energy_meV_per_atom": 21, "layer_band_gap_eV": 4.47, "layer_gap_is_direct": false, "layer_least_direct_gap_eV": 4.94, "layer_valence_top_at": "a point 0.9 of the way from Γ to X", "layer_conduction_bottom_at": "Γ", "layer_band_gap_hse06_eV": 5.02, "layer_ionisation_energy_eV": 5.15, "layer_electron_affinity_eV": 0.69, "layer_magnetic_order": "none", "layer_thickness_between_outermost_nuclei_Å": 6.08, "layer_strain_when_freed_percent": {"least": 0.0, "greatest": 0.5}, "layer_spacing_in_the_crystal_Å": 6.69, "shortest_contact_between_layers_Å": 2.2}, "ground_state": {"method": "r²SCAN+rVV10", "program": "dft", "energy_above_hull_meV_per_atom": 35, "magnetic_order": "none"}, "notes_on_the_results": {"notes": ["Where the edges lie is less sure than the gap, since other valleys may come close.", "In HSE06, by the DFT code, at the same positions and without spin–orbit coupling, the layer's gap is 5.02 eV, indirect by 0.49 eV. The crystal's gap in HSE06 is 5.67 eV.", "The lowest empty level lies so near the vacuum's that it may be a diffuse state, which spreads out from the layer's faces. Its depth, and so the gap and the affinity, can depend much on the functional."]}, "run_times": {"this_property": ["r²SCAN+rVV10 single point, 10 runs (64 atoms, 40 k-points): 9 to 14 s each on 16 vCPUs (AMD EPYC), summing to 1.8 min.", "r²SCAN+rVV10 single point, 2 runs (32 atoms, 20 k-points, cell with vacuum): 22 to 25 s each on 4 vCPUs (AMD EPYC).", "r²SCAN+rVV10 relaxation in a fixed cell, 7 runs: from 12 s (32 atoms, 20 k-points, cell with vacuum, 5 steps) to 22 s (64 atoms, 40 k-points, 8 steps) on 16 vCPUs (AMD EPYC), summing to 2.1 min.", "r²SCAN+rVV10 single point with band energies, 3 runs (32 atoms, 20 k-points, cell with vacuum): from 9 s (bands at 8 k-points) to 18 s (bands at 40 k-points) on 16 vCPUs (AMD EPYC), summing to 43 s.", "HSE06 single point with band energies (32 atoms, 12 k-points, bands at 2 k-points, cell with vacuum): 19 s on 32 vCPUs (AMD EPYC).", "HSE06 single point with band energies (64 atoms, 18 k-points, bands at 2 k-points): 22 s on 16 vCPUs (AMD EPYC).", "Together these used 94 vCPU-minutes."]}}